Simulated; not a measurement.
{"formula": "CuInVO5", "space_group": "P2_1/c", "property": "Bader charges", "method": {"name": "r²SCAN+U (U = 3 eV on Cu and 1 eV on V), with Bader's analysis of the density", "program": "our DFT code", "known_error": "In our tests on over 100 crystals, our DFT code's and VASP's mean charges of an element differed by 0.01 e in the median, and by about 0.3 e at most, in perchlorates, where our DFT code's match a calculation with all the electrons."}, "notes": ["Sites are numbered by element in the order of the structure's list, and are given only where an element's atoms differ by 0.05 e or more.", "A Bader charge is not an oxidation state: in a salt it's usually smaller, and in an alloy it also counts how the atoms share the space.", "Our own script averages the atoms' charges, and gives any maximum of the density on a bond between two like atoms of a non-metal or metalloid to those atoms.", "The remaining notes are on the crystal's structure and ground state.", "In our tests on ten oxides and oxychlorides of divalent Cu, the gap in r²SCAN with a U missed measured ones by 0.4 eV on average, and was from 1.0 too narrow to 0.4 too wide.", "r²SCAN+U can choose the wrong magnetic order, or give one to a crystal that really has none."], "values": {"mean_charges_e": {"Cu": 1.28, "In": 2.03, "V": 2.29, "O": -1.12}, "charges_of_unlike_sites_e": {"Cu1": 1.31, "Cu2": 1.25, "O1": -1.0, "O2": -1.11, "O3": -1.12, "O4": -1.04, "O5": -1.14, "O6": -1.13, "O7": -1.2, "O8": -1.25, "O9": -1.06, "O10": -1.17}, "mean_basin_volumes_Å3": {"Cu": 9.3, "In": 11.9, "V": 7.5, "O": 14.1}}, "structure": {"cell": {"a": 8.784, "b": 6.17, "c": 15.304, "beta": 106.5}, "sites": [["Cu", "4e", 0.0672, 0.1445, 0.4337], ["Cu", "4e", 0.2865, 0.1129, 0.8364], ["In", "4e", 0.2972, 0.612, 0.8486], ["In", "4e", 0.3755, 0.1204, 0.0451], ["V", "4e", 0.0696, 0.1488, 0.1479], ["V", "4e", 0.3232, 0.6251, 0.1461], ["O", "4e", 0.0281, 0.0788, 0.8504], ["O", "4e", 0.0558, 0.6321, 0.8565], ["O", "4e", 0.1389, 0.1531, 0.0528], ["O", "4e", 0.1497, 0.6146, 0.0628], ["O", "4e", 0.2312, 0.1495, 0.2473], ["O", "4e", 0.2803, 0.6246, 0.2506], ["O", "4e", 0.2862, 0.1678, 0.43], ["O", "4e", 0.3715, 0.6055, 0.4335], ["O", "4e", 0.4179, 0.6409, 0.6407], ["O", "4e", 0.4467, 0.0903, 0.634]], "relaxed_in": "r²SCAN+U (U = 3 eV on Cu and 1 eV on V)", "starting_structure": "a calculated one from the Materials Project"}, "ground_state": {"method": "r²SCAN+U", "program": "our DFT code", "energy_above_hull_meV_per_atom": 1, "magnetic_order": "antiferromagnetic"}, "run_times": {"this_property": ["Our DFT code, r²SCAN+U single point with Bader charges (64 atoms, 48 k-points, spin-polarised): 7.0 min on 16 vCPUs (AMD EPYC)."]}}